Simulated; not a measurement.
{"formula": "TaS2", "space_group": "P6_3/mmc", "property": "relaxed structure and formation energy", "method": {"name": "r²SCAN+rVV10", "program": "dft", "known_error": "On layered crystals in our tests, it missed measured formation enthalpies by 0.08 eV per atom and volumes by 1.9% on average."}, "notes": ["A learned potential took the relaxation's first steps, and DFT finished it. No distortion of lower symmetry was looked for, except any that an order of spins or orbitals brings, so the crystal may be unstable against one.", "The values with spin–orbit coupling rest on a further run, with no atom moved and the spins started along c. All the others leave it out.", "The hull is built from a list of measured and predicted phases of these elements, in the same method. Most of those were relaxed by a learned potential and then loosely by DFT, which in a few left the potential's cell as it was.", "In our tests the cohesive energies of 22 transition metals missed by 0.4 eV per atom on average, and a compound carries its elements' errors in proportion.", "The formation energy is relative to bcc Ta and orthorhombic S₈.", "The relaxed crystal is itself among the listed phases, one from the Materials Project.", "Its gap is called direct or indirect in the zone of the magnetic cell, which is 4 times as large as the crystal's primitive cell and folds its bands.", "Its two gaps alone don't show whether spin–orbit coupling has inverted the bands.", "The magnetic orders were compared without spin–orbit coupling, which is strong on Ta, and can change which is lowest.", "r²SCAN+rVV10 can choose the wrong magnetic order, or give one to a crystal that really has none."], "caution": "Some of these results are doubtful; see the notes after them.", "values": {"formation_energy_eV_per_atom": -1.214, "energy_above_hull_meV_per_atom": 0, "cohesive_energy_eV_per_atom": 6.05, "band_gap_eV": 0.13, "gap_is_direct": false, "least_direct_gap_eV": 0.23, "density_g_per_cm3": 6.96, "volume_Å3_per_atom": 19.5, "magnetic_order": "antiferromagnetic", "kind_of_order_is_decided_in_this_method": true, "net_moment_μB_per_formula_unit": 0.0, "formation_energy_with_spin_orbit_eV_per_atom": -1.21, "band_gap_with_spin_orbit_eV": 0.05, "dimensions_of_bonding": 2, "is_polar": false, "nearest_neighbours_Å": {"Ta–S": 2.47}, "neighbours": {"Ta": "6 S at 2.47 Å and 6 Ta at 3.32 Å [TaS₆ trigonal prism]", "S": "3 Ta at 2.47 Å"}, "lowest_mixture_of_other_formulas": [{"formula": "Ta27S50", "space_group": "P1", "share_of_atoms": 0.828, "formation_energy_eV_per_atom": -1.245, "structure_is_from": "the Materials Project"}, {"formula": "TaS3", "space_group": "P2_1/m", "share_of_atoms": 0.172, "formation_energy_eV_per_atom": -0.964, "structure_is_from": "the Materials Project"}], "energy_above_that_mixture_meV_per_atom": -18}, "measured": ["Measured at an unlisted temperature: a = 3.314 Å and c = 12.097 Å (Meetsma et al., Acta Crystallographica C, 1990; COD 9007815). The relaxed volume is 1.7% larger. In the measured cell, the relaxed fractional coordinates put every atom within 0.02 Å of its measured place.", "The measured enthalpy of formation is −1.223 eV per atom, taken here to be of the form with space group P6_3/mmc (quoted by Tiwari et al., arXiv:2101.04767, 2021).", "The measured Debye temperature is 249 K, from the low-temperature heat capacity, on a single crystal (Abdel-Hafiez et al., Scientific Reports, 2016).", "The measured highest Raman-active phonon that isn't an LO mode is about 404 cm⁻¹, at room temperature, by Raman spectroscopy, on a single crystal (Rawat et al., arXiv:2311.02371, 2023).", "The measured resistivity is 2200 μΩ cm, along c, at 300 K, on a single crystal (quoted by Klemm, arXiv:1505.06384, 2015).", "The measured resistivity is 150 μΩ cm, in the basal plane, at 300 K, on a single crystal (quoted by Klemm, arXiv:1505.06384, 2015).", "The measured plasma energy is about 2.98 eV, in the basal plane, from the integrated optical conductivity, on a single crystal (Hu et al., arXiv:cond-mat/0703166, 2007).", "The measured superconducting critical temperature is 0.8 K, by four-probe resistivity, on a single crystal (Pudelko et al., arXiv:2409.13384, 2024).", "The measured Sommerfeld coefficient is 8.8 mJ/K² per mole of formula units, below a charge-density-wave transition at 76 K, on a single crystal (quoted by Elson et al., Scientific Reports, 2025).", "The measured binding energy of the core level of its Ta atoms is 22.76 eV, for the 4f7/2 line, counted from the Fermi level, by x-ray photoemission, on a single crystal (Drivas et al., Surface and Interface Analysis, 2025).", "A measured enthalpy of formation is usually for about 298 K, and from the elements in their standard states. It includes zero-point motion and the heat that the compound and its elements take up from 0 K, which a calculated formation energy leaves out.", "Measured on TaS2 (phase not stated): cohesive energy 5.87 eV per atom.", "Measured: density 6.86 g/cm³ (hexagonal).", "Measured: formation enthalpy -354 kJ/mol (powder, Kubaschewski's thermochemical tables).", "Measured: formation enthalpy -354 kJ/mol, or -1.223 eV/atom (powder, Kubaschewski's thermochemical tables).", "Measured: volume 19.18 Å³/atom (diffraction)."], "structure": {"cell": {"a": 3.324, "c": 12.227}, "sites": [["Ta", "2b", 0, 0, 0.25], ["S", "4f", "1/3", "2/3", 0.1226]], "relaxed_in": "r²SCAN+rVV10", "before_relaxation": {"source": "a measured one from the Crystallography Open Database", "space_group": "P6_3/mmc", "cell": {"a": 3.314, "c": 12.097}, "sites": [["Ta", "2b", 0, 0, 0.25], ["S", "4f", "1/3", "2/3", 0.1212]]}}, "notes_on_the_results": {"notes": ["The strongest bonds, judged by their lengths, form layers, and the shortest contact between those is S–S at 3.56 Å.", "Another structure of this formula, one from the Materials Project in space group R3m, lies 7 meV per atom above the crystal.", "In its magnetic order, a distortion shifts atoms by up to 0.01 Å, which is averaged out in the structure that is given.", "Calculated moments can open a gap as narrow as this crystal's in one that is really a metal, as r²SCAN's do in TaSe₂, though a real gap may also be wider."]}, "run_times": {"relaxation_and_ground_state": ["r²SCAN+rVV10 single point, 5 runs: from 4 s (6 atoms, 576 k-points, light settings) to 61 s (6 atoms, 576 k-points, spin-polarised, light settings) on 4 vCPUs (AMD EPYC), summing to 2.4 min.", "r²SCAN+rVV10 single point, 5 runs (spin-polarised, light settings): from 19 s to 56 s (both of those: 12 atoms, 288 k-points) on 16 vCPUs, summing to 2.5 min.", "r²SCAN+rVV10 single point (24 atoms, 144 k-points, spin-polarised, light settings): 8 s on one H100 GPU.", "r²SCAN+rVV10 relaxation, 5 runs (spin-polarised): from 22 s (6 atoms, 1,024 k-points, 5 steps) to 89 s (24 atoms, 256 k-points, 4 steps) on 16 vCPUs, summing to 3.8 min.", "r²SCAN+rVV10 single point with band energies (24 atoms, 256 k-points, bands at 61 k-points, spin-polarised): 18 s on one H100 GPU.", "r²SCAN+rVV10 single point with band energies, 4 runs (24 atoms, 256 k-points, spin-polarised): from 42 s (bands at 10 k-points) to 2.8 min (bands at 30 k-points) on 16 vCPUs, summing to 6.0 min.", "r²SCAN+rVV10 single point with band energies (24 atoms, 256 k-points, bands at 10 k-points, spin-polarised): 10 min on 4 vCPUs (Intel Xeon Platinum 8259CL).", "r²SCAN+rVV10+SOC single point with band energies (24 atoms, 28 k-points, bands at 17 k-points): 5.1 min on 16 vCPUs (Intel Xeon 6975P-C).", "r²SCAN+rVV10+SOC single point with band energies (24 atoms, 28 k-points, with a search for the band edges): 79 s on one H100 GPU.", "Together these used 5.5 vCPU-hours and 1.7 min of an H100."]}}